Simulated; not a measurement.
{"formula": "BaAu5", "space_group": "P6/mmm", "property": "optical response and colour of a metal", "method": {"name": "r²SCAN", "program": "dft", "known_error": "In our tests on 21 metals, its reflectance near 633 nm missed the measured one by 4 percentage points in the median, but by 19 to 28 in copper, TiN and AuAl₂, and in an earlier test by 38 in VN."}, "notes": ["The spectrum is that of independent particles, without local fields or spin–orbit coupling. The free electrons' damping isn't calculated, but taken as 0.1 eV. The transitions between bands are smeared by 0.1 eV, and their lifetimes, which would smooth peaks and dips, are left out.", "A reflectance is a flat surface's at normal incidence, and the colour is that of its mirror reflection in daylight. They and ε are means over polarisations. The film is free-standing and has that mean ε, and the sunlight is AM1.5G. The sphere is far smaller than the wavelength, and a value for a range is a mean over photon energy. The dip is the lowest clear local minimum from 390 to 750 nm, and its place is only rough.", "r²SCAN puts the filled d bands of Au too high, so any transitions from them begin too low, in a true metal by some tenths of an eV.", "The lowest plasmon is taken as the first energy at which ε₁ rises through zero with an ε₂ under 2, or under 5 if that zero is sharp. The strongest peak of energy loss can lie far higher. Over 8 eV ε₁ often grazes zero, so the plasmon can be many eV wide, and another zero could have counted. Its energy hasn't been tested against measurement."], "values": {"unscreened_plasma_energy_of_free_electrons_eV": 5.6, "least_unscreened_plasma_energy_over_polarisations_eV": 4.5, "polarisation_of_plasmon_and_onset": "along c", "lowest_plasmon_eV": 9.68, "interband_onset_eV": null, "reflectance_percent": {"450 nm": 44, "550 nm": 55, "633 nm": 61, "650 nm": 61}, "permittivity_at_633_nm": {"ε1": -4.6, "ε2": 9.8}, "dip_in_reflectance": {"wavelength_nm": 500, "reflectance_percent": 39}, "interband_ε2": {"0.5 eV": 64, "0.75 eV": 26, "1 eV": 14, "1.25 eV": 11, "1.5 eV": 9.2, "2 eV": 9.6, "3 eV": 7.2, "5 eV": 5.9}, "plasmonic_quality_−ε1/ε2_at_633_nm": 0.47, "colour_CIELAB": {"L*": 79, "a*": 7, "b*": 12, "C*": 14}, "sunlight_absorbed_by_an_opaque_piece_percent": 36, "daylight_through_a_10_nm_film_percent": 46, "width_of_hyperbolic_range_eV": 0.0, "absorption_of_a_small_sphere_in_water_um2_per_um3": {"400 to 700 nm": 28, "700 to 1350 nm": 6.6}, "mean_interband_ε2_from_800_to_2500_nm": 21}, "structure": {"cell": {"a": 5.829, "c": 4.537}, "sites": [["Ba", "1a", 0, 0, 0], ["Au", "2c", "1/3", "2/3", 0], ["Au", "3g", 0.5, 0, 0.5]], "relaxed_in": "r²SCAN", "starting_structure": "a measured one from the Crystallography Open Database"}, "ground_state": {"method": "r²SCAN", "program": "dft", "energy_above_hull_meV_per_atom": 0, "magnetic_order": "none"}, "notes_on_the_results": {"notes": ["The free electrons' plasma energy is 5.60 eV (4.5 across c and 7.3 along c). The plasmon is given for light polarised along c, where the crystal conducts best. That polarisation's ε₁ first rises through zero at 4.71 eV, but with an ε₂ of 4.5 that is too damped to count as a plasmon. With such a loss a zero counts only if its width is under a fifth of its energy, and this one's is more than that energy. The lowest zero that is sharp, or has little loss, is the plasmon at 9.68 eV.", "Up to 8 eV, the mean ε₂ of the transitions between bands has a local peak of 8.7 at 2.7 eV. For light polarised along c, the ε₂ of the transitions between bands is already over 1 at 0.3 eV, the lowest energy that is looked at, so no onset is given. A clear window, in which it stays under 1 just above the plasmon, is looked for only where the plasmon lies under 5 eV.", "At 633 nm, by axis, ε is −0.83 + 13i across c and −12 + 3.3i along c. Depending on the polarisation, it reflects 48% across c and 87% along c, a contrast of 39 points.", "Between 0.5 and 5 eV, a small sphere of it in water absorbs with its most prominent peak at 2.32 eV, where its cross-section for each volume is 42 μm² per μm³ and ε is −4.3 + 3.6i for the polarisation that absorbs most. By 5 eV that cross-section has risen further, to 67. The sphere's plasmon needs ε₁ near −3.5 and a small ε₂.", "From 2.44 eV to 3.85 eV, ε₁ is negative for one polarisation and positive for another, and that is the widest of several such stretches. But to count as hyperbolic it has to be larger in size than ε₂ in both, and no such range is 0.05 eV wide. Within that stretch it comes nearest at 3.00 eV, where ε is 1.5 + 8.3i across c and −4.4 + 5.2i along c."]}, "run_times": {"this_property": ["r²SCAN single point with independent-particle optics (6 atoms, 640 k-points, 44 empty bands): 18 min on 4 vCPUs (AMD EPYC)."]}}